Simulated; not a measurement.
{"formula": "Ba2InGa4Sn3", "space_group": "P-4m2", "property": "orbital make-up of the electronic states", "method": {"name": "r²SCAN, with Löwdin's projections of the states", "program": "our DFT code", "known_error": "In our tests on 61 crystals, our DFT code and VASP agreed within 0.05 eV on a centre and 1 point on a share nine times in ten, but another choice of orbitals often changes a share by 10 to 60% of itself, and typically moves a centre by 0.1 eV, or by 0.3 for an early metal's d and 0.7 for a metal's p."}, "notes": ["Our DFT code projects the states on free atoms' orbitals, made orthogonal by Löwdin's method, and our own script averages over energy, so counts and shares are approximate.", "A shell's centre is the mean energy of the middle 80% of its filled states, over all its element's atoms, and its marks are the means around their 10% and 90% points. Its count includes its share of the bonds, so a formally empty shell has one too.", "Energies are from the Fermi level, and states are counted down to −17 eV. A shell may have gaps between its marks, so its centre is a mean and needn't be a level. Weight in a distant band can pull a mark far out, and the centre too.", "Densities of states are of both spins, and are converged to about 5%, except beside narrow peaks and in dips. Those at the Fermi level are averaged over about 0.1 eV, so beside a steep edge they take in its tail.", "The rest of the states lies in shells that aren't named, such as most elements' outer s, or in no orbital, as between the atoms. Most metals' empty p shells aren't projected on, so their neighbours' counts and shares take in part of that weight.", "The empty d shell of Ba is projected on for the shares, and not for the counts.", "The d shell of Ba is wide enough to take in part of the neighbours' states, so its weight at the Fermi level can be too high.", "These states are calculated without spin–orbit coupling, which would split Ba 5p, In 5p and Sn 5p.", "The remaining notes are on the crystal's structure and ground state.", "r²SCAN puts grey tin, the reference for Sn, about 0.1 eV per atom too far below white tin, the metal (against the real difference in Mehl et al., arXiv:2010.07168). So a metal's formation energy can be about 0.1 eV too high for each Sn atom, as our fit to measured intermetallics also finds, with a wide scatter. That changes its energy above the hull only where elemental Sn is a competing phase."], "structure": {"cell": {"a": 5.047, "c": 10.648}, "sites": [["Ba", "2g", 0, 0.5, 0.2561], ["In", "1a", 0, 0, 0], ["Ga", "1c", 0.5, 0.5, 0.5], ["Ga", "1d", 0, 0, 0.5], ["Ga", "2g", 0, 0.5, 0.876], ["Sn", "1b", 0.5, 0.5, 0], ["Sn", "2g", 0, 0.5, 0.6203]], "relaxed_in": "r²SCAN", "starting_structure": "a calculated one from the Alexandria database"}, "values": {"filled_shells": {"Ba 5p": {"electrons_per_atom": 6.0, "centre_eV": -14.43, "lower_mark_eV": -14.5, "upper_mark_eV": -14.0}, "In 5s": {"electrons_per_atom": 1.2, "centre_eV": -5.39, "lower_mark_eV": -8.9, "upper_mark_eV": -1.5}, "In 5p": {"electrons_per_atom": 2.1, "centre_eV": -3.34, "lower_mark_eV": -9.2, "upper_mark_eV": -0.7}, "Ga 4s": {"electrons_per_atom": 1.3, "centre_eV": -6.36, "lower_mark_eV": -9.7, "upper_mark_eV": -1.9}, "Ga 4p": {"electrons_per_atom": 2.2, "centre_eV": -3.45, "lower_mark_eV": -8.8, "upper_mark_eV": -0.8}, "Sn 5s": {"electrons_per_atom": 1.3, "centre_eV": -7.66, "lower_mark_eV": -9.9, "upper_mark_eV": -3.1}, "Sn 5p": {"electrons_per_atom": 2.8, "centre_eV": -3.26, "lower_mark_eV": -7.4, "upper_mark_eV": -1.0}}, "states_at_the_fermi_level_per_eV_per_atom": 0.28, "mean_states_per_eV_per_atom_in_ranges_from_the_fermi_level": {"−1.5 to 0 eV": 0.34, "−0.3 to 0 eV": 0.26, "0 to 0.3 eV": 0.37, "0 to 1.5 eV": 0.47}, "shares_at_the_fermi_level_percent": {"Ga 4p": 29, "Sn 5p": 18, "Ba 5d": 18, "Ga 4s": 11, "In 5p": 10, "Sn 5s": 5, "In 5s": 4, "the rest": 5}, "states_at_the_fermi_level_per_eV_per_atom_of_its_element": {"Ba 5d": 0.25, "In 5s": 0.11, "In 5p": 0.27, "Ga 4s": 0.076, "Ga 4p": 0.2, "Sn 5s": 0.048, "Sn 5p": 0.17}}, "ground_state": {"method": "r²SCAN", "program": "our DFT code", "energy_above_hull_meV_per_atom": 31, "magnetic_order": "none"}, "notes_on_the_results": {"notes": ["Within 1.5 eV of the Fermi level the density of states, per eV and atom and averaged over about 0.1 eV, is highest (0.58) at +0.90 eV. Within 1.5 eV of the Fermi level it is lowest (0.22) at −1.00 eV."]}, "run_times": {"this_property": ["Our DFT code, r²SCAN single point with density of states, 2 runs (10 atoms, 196 k-points, 1,183-point k-mesh for the density of states): 35 to 38 s each on 16 vCPUs (AMD EPYC).", "Of these, the runs added for the analysis of the shells (methods run: r²SCAN) used 9.3 vCPU-minutes.", "Of these, the runs added for the analysis of the Fermi level (methods run: r²SCAN) used 10 vCPU-minutes.", "A calculation may also rest on runs that weren't added for it."]}}